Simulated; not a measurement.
{"formula": "Zn8Al", "space_group": "I4/mmm", "property": "plasma frequency and Fermi velocity", "method": {"name": "r²SCAN", "program": "The DFT code and BoltzTraP2 26.3.1", "known_error": "In our tests on 28 metals, its plasma frequencies missed the measured ones by 13% in the median and were mostly too high, most of all in the magnets Fe and FeSn, at 1.7 and 2.6 times the measured."}, "notes": ["BoltzTraP2 interpolated the bands from 2640 irreducible k-points. The sums over the Fermi surface are at 300 K, without spin–orbit coupling. The plasma frequency is Drude's, unscreened. All electrons are taken to have one mean free path λ, which isn't calculated. Correlations that make electrons heavier are left out."], "values": {"plasma_frequency_eV": 9.15, "rms_fermi_velocity_1e5_m_per_s": 14.3, "resistivity_times_mean_free_path_1e-16_ohm_m2": 8.9, "lowest_plasma_frequency_eV": 6.83, "highest_plasma_frequency_eV": 10.11, "resistivity_times_mean_free_path_along_best_axis_1e-16_ohm_m2": 7.6, "resistivity_times_mean_free_path_along_worst_axis_1e-16_ohm_m2": 13.5}, "structure": {"cell": {"a": 10.246, "c": 2.569}, "sites": [["Zn", "8h", 0.3317, 0.3317, 0], ["Zn", "8i", 0.3338, 0, 0], ["Al", "2a", 0, 0, 0]], "relaxed_in": "r²SCAN", "starting_structure": "a calculated one from the Alexandria database"}, "ground_state": {"method": "r²SCAN", "program": "dft", "energy_above_hull_meV_per_atom": 46, "magnetic_order": "none"}, "notes_on_the_results": {"notes": ["The plasma frequency is 10.11 eV in the ab plane and 6.83 along c, with a root mean square of 9.15. On their own k-mesh, these sums have 0.24 states per eV and atom at the Fermi level.", "The resistivity times λ is 7.60 × 10⁻¹⁶ Ω m² in the ab plane and 13.5 along c, with a harmonic mean of 8.90.", "The remaining notes are on the crystal's structure and ground state.", "Another structure of this formula, one from Alexandria in space group I4/mmm too but with its atoms arranged differently, lies 13 meV per atom below the crystal."]}, "run_times": {"this_property": ["r²SCAN single point with band energies (9 atoms, 375 k-points, bands at 78 k-points): 15 s on 4 vCPUs (Intel Xeon).", "r²SCAN single point with band energies, 12 runs (9 atoms, 375 k-points): from 7 s (bands at 506 k-points) to 25 s (bands at 457 k-points) on 16 vCPUs, summing to 2.5 min.", "BoltzTraP2, band interpolation and Boltzmann transport, 5 runs (9 atoms): from 6 s (7 bands, 78 irreducible k-points) to 60 s (8 bands, 2,640 irreducible k-points) on 4 vCPUs (AMD EPYC), summing to 1.7 min.", "Together these used 47 vCPU-minutes."]}}